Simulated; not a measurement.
{"formula": "Cu2NpCl6", "space_group": "P2_1/c", "property": "refractive index and optical absorption", "method": {"name": "r²SCAN+rVV10 by independent particles, moved to HSE06's gap, without excitons, local fields, phonons or spin–orbit coupling", "program": "dft", "known_error": "We have no test on magnets, and in our tests on 54 other crystals with direct gaps over 1.2 eV, it missed the refractive index measured below the gap by 3% on average."}, "notes": ["Spin–orbit coupling, which is left out, splits a partly filled f shell, and may change the gap and this spectrum markedly.", "The onsets share the error of HSE06's gap. We have no test on such magnets, and in our tests on four magnetic dioxides of actinides HSE06 missed the measured gap by 0.3 eV on average.", "Coordinates of k are in the reciprocal axes of the conventional cell.", "The remaining notes are on the crystal's structure and ground state.", "r²SCAN binds monovalent Cu in halides too weakly against divalent Cu and the metal, by 0.3 to 0.5 eV for each Cu atom in our tests against measurement. So it makes the real CuCl, CuBr and CuI unstable, and halides with less Cu too stable.", "A partly filled 5f shell has several states in r²SCAN, and a calculation can end in one that is up to 0.1 eV per atom above the lowest, with another gap and another ranking of the magnetic orders.", "The ground state's moments on neptunium are the spins alone, without the orbital moments that spin–orbit coupling brings. The real moments on neptunium, and their order, may be quite different, or they may vanish.", "r²SCAN puts the filled 5f levels of neptunium too high and the empty ones too low, so the real gap may be much wider than r²SCAN's, as it was by 1.5 to 2 eV in our tests of three dioxides.", "r²SCAN+rVV10 can choose the wrong magnetic order, or give one to a crystal that really has none."], "caution": "Some of these results are doubtful; see the notes after them.", "structure": {"cell": {"a": 6.137, "b": 6.291, "c": 12.491, "beta": 116.8}, "sites": [["Cu", "4e", 0.4434, 0.1587, 0.8463], ["Np", "2a", 0, 0, 0], ["Cl", "4e", 0.062, 0.1774, 0.8256], ["Cl", "4e", 0.2584, 0.6692, 0.0008], ["Cl", "4e", 0.4129, 0.1727, 0.1657]], "relaxed_in": "r²SCAN+rVV10", "starting_structure": "a calculated one from the Alexandria database"}, "values": {"refractive_index_at_long_wavelengths": 2.08, "electronic_permittivity": 4.31, "refractive_index_at_589_nm": 2.36, "refractive_index_at_589_nm_by_polarisation": {"along b": 2.13, "at 6° from c": 2.31, "nearly perpendicular to the bc plane": 2.62}, "birefringence_at_long_wavelengths": 0.221, "birefringence_at_589_nm": 0.495, "abbe_number": null, "onset_of_direct_absorption_at_1_per_μm_eV": 2.27, "onset_above_band_gap_eV": 0.0, "onset_of_direct_absorption_at_10_per_μm_eV": 2.4, "direct_absorption_at_589_nm_per_μm": 0, "efficiency_of_an_ideal_solar_cell_0.5_μm_thick_by_direct_absorption_percent": 17.1}, "ground_state": {"method": "r²SCAN+rVV10", "program": "dft", "energy_above_hull_meV_per_atom": 23, "magnetic_order": "ferromagnetic", "kind_of_order_is_decided_in_this_method": false}, "notes_on_the_results": {"notes": ["Every transition is moved up by 1.24 eV, which makes the least direct gap 2.27 eV, as in HSE06. That is also its band gap.", "The transition across r²SCAN+rVV10's least direct gap, at the zone-boundary point k = (0.5, 0, 0), is weak: its Kane energy 2|p|²/m is 0.04 eV, as a mean over polarisations. Several states lie at each end, and the Kane energy is summed over those at one end. The first transition at that point whose mean Kane energy is 1 eV or more lies 2.48 eV higher.", "The polarisations' onsets lie close together: their spread, from where one reaches 1 per μm to where all do, is 0.03 eV.", "Up to 9 eV, the mean ε₂, smoothed by 0.1 eV, has peaks of 3.3 at 2.7 eV, 0.92 at 4.3 eV, 2.4 at 5.3 eV and 2.5 at 6.0 eV.", "The mean index rises by 0.0945 from 656 to 486 nm, for an Abbe number of 14.5, which doesn't count, since the crystal absorbs at or near those wavelengths.", "Sunlight (AM1.5G) offers 9.5 mA/cm² above the band gap of 2.27 eV, of which a film 500 nm thick on a mirror, with no reflection at its front, absorbs 9.4. With only the radiative loss of a perfect absorber with that gap, a film's efficiency would be 17.1%. That is as uncertain as the absorption near the edge.", "The shift exceeds the gap that it corrects, so the strength of the absorption near the edge is uncertain. Where that absorption is strong, the index is uncertain too, even at long wavelengths. In a magnet one shift for all transitions is crude, and those within an ion's own shell, which colour many such crystals, are missing. With Np, spin–orbit coupling could lower the edge by anything from almost nothing to about 1.2 eV, and no value from this spectrum is corrected for that. If p, d or f levels of Np form a band edge, spin–orbit coupling mixes them, which can brighten a weak or forbidden transition, though not one that parity forbids. r²SCAN+rVV10 misplaces the f levels of Np, so the transitions from or to them are unreliable.", "The remaining notes are on the crystal's structure and ground state.", "The crystal's relaxation moved far from the starting structure.", "The crystal's strongest bonds, judged by their lengths, formed chains before its relaxation, and now form a three-dimensional network.", "The magnetic order is undecided, since the lowest states are too close to rank with confidence."]}, "run_times": {"this_property": ["HSE06 single point with band energies, 2 runs (18 atoms, 18 k-points, bands at 8 k-points, spin-polarised): 8.2 to 11 min each on 16 vCPUs.", "PBEsol+U single point, 3 runs (18 atoms, 8 k-points, spin-polarised): 22 s to 2.2 min each on 4 vCPUs (AMD EPYC), summing to 3.4 min.", "PBEsol+U search for the lowest filling of the orbitals (18 atoms, 8 k-points, spin-polarised, light settings): 6.3 min on 4 vCPUs (Intel Xeon).", "r²SCAN+rVV10 single point with independent-particle optics, 2 runs (18 atoms, 96 k-points, spin-polarised): 3.0 min (1 k-point for the optics, 51 empty bands) and 14 min (104 empty bands, k·p interpolation between the k-points) on 16 vCPUs.", "Together these used 10 vCPU-hours."]}}